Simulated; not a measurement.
{"formula": "Ba4Pt2In3", "space_group": "C2/m", "property": "Bader charges", "method": {"name": "r²SCAN, with Bader's analysis of the density", "program": "our DFT code", "known_error": "In our tests on over 100 crystals, our DFT code's and VASP's mean charges of an element differed by 0.01 e in the median, and by about 0.3 e at most, in perchlorates, where our DFT code's match a calculation with all the electrons."}, "notes": ["Sites are numbered by element in the order of the structure's list, and are given only where an element's atoms differ by 0.05 e or more.", "A Bader charge is not an oxidation state: in a salt it's usually smaller, and in an alloy it also counts how the atoms share the space.", "Our own script averages the atoms' charges, and gives any maximum of the density on a bond between two like atoms of a non-metal or metalloid to those atoms.", "Electrons between the atoms, as in an electride, count as an atom's unless the density has a maximum there.", "The values leave out spin–orbit coupling."], "values": {"mean_charges_e": {"Ba": 1.03, "Pt": -1.45, "In": -0.4}, "charges_of_unlike_sites_e": {"In1": 0.0, "In2": -0.61}, "mean_basin_volumes_Å3": {"Ba": 34.6, "Pt": 31.3, "In": 34.5}}, "structure": {"cell": {"a": 17.94, "b": 4.405, "c": 8.242, "beta": 110.89}, "sites": [["Ba", "4i", 0.2262, 0, 0.179], ["Ba", "4i", 0.4261, 0, 0.6279], ["Pt", "4i", 0.4057, 0, 0.0504], ["In", "2a", 0, 0, 0], ["In", "4i", 0.0981, 0, 0.7428]], "relaxed_in": "r²SCAN", "starting_structure": "a calculated one from the Alexandria database"}, "ground_state": {"method": "r²SCAN", "program": "our DFT code", "energy_above_hull_meV_per_atom": 93, "magnetic_order": "none"}, "run_times": {"this_property": ["Our DFT code, r²SCAN single point with Bader charges (9 atoms, 405 k-points): 22 s on 16 vCPUs (AMD EPYC)."]}}